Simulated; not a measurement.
{"formula": "InSbTe3", "space_group": "Pnma", "property": "relaxed structure and formation energy", "method": {"name": "r²SCAN+rVV10", "program": "dft", "known_error": "On layered crystals in our tests, it missed measured formation enthalpies by 0.08 eV per atom and volumes by 1.9% on average. Its competing phases and elements may have used any of our builds. Put on one zero, their energies agreed within 0.13 meV per atom in nine of ten, but about one magnetic run in fifty ended in another state."}, "notes": ["A learned potential took the relaxation's first steps, and DFT finished it. No distortion of lower symmetry was looked for, except any that an order of spins or orbitals brings, so the crystal may be unstable against one.", "The values with spin–orbit coupling rest on a further run, with no atom moved. All the others leave it out.", "The hull is built from a list of measured and predicted phases of these elements, in the same method. Most of those were relaxed by a learned potential and then loosely by DFT, which in a few left the potential's cell as it was.", "A label such as Te1 counts that element's sites, in the structure's order.", "The formation energy is relative to fcc In, rhombohedral Sb and trigonal Te.", "Our list of phases has no other structure of this formula, so none was compared.", "Without spin–orbit coupling, a narrow gap in r²SCAN+rVV10 of a compound of Sb, Te, Hg or Tl can be too wide as well as too narrow."], "caution": "Some of these results are doubtful; see the notes after them.", "structure": {"cell": {"a": 10.872, "b": 4.399, "c": 14.585}, "sites": [["In", "4c", 0.1014, 0.25, 0.0734], ["Sb", "4c", 0.0293, 0.25, 0.6233], ["Te", "4c", 0.0568, 0.25, 0.8817], ["Te", "4c", 0.1469, 0.25, 0.4532], ["Te", "4c", 0.2929, 0.25, 0.1949]], "relaxed_in": "r²SCAN+rVV10", "before_relaxation": {"source": "a guess, made by putting other elements into another crystal's structure, and relaxing or resizing it with learned potentials", "space_group": "Pnma", "cell": {"a": 10.893, "b": 4.43, "c": 15.111}, "sites": [["In", "4c", 0.099, 0.25, 0.0725], ["Sb", "4c", 0.0354, 0.25, 0.6158], ["Te", "4c", 0.0601, 0.25, 0.886], ["Te", "4c", 0.1487, 0.25, 0.4501], ["Te", "4c", 0.2941, 0.25, 0.1886]]}}, "values": {"formation_energy_eV_per_atom": -0.238, "energy_above_hull_meV_per_atom": 36, "cohesive_energy_eV_per_atom": 2.83, "band_gap_eV": 0.58, "gap_is_direct": false, "least_direct_gap_eV": 0.89, "density_g_per_cm3": 5.9, "volume_Å3_per_atom": 34.87, "magnetic_order": "none", "formation_energy_with_spin_orbit_eV_per_atom": -0.231, "band_gap_with_spin_orbit_eV": 0.5, "least_direct_gap_with_spin_orbit_eV": 0.77, "dimensions_of_bonding": 2, "is_polar": false, "nearest_neighbours_Å": {"In–Te": 2.73, "Sb–Te": 2.79}, "neighbours": {"In": "4 Te (1 at 2.73, 1 at 2.84 and 2 at 2.87 Å) [InTe₄, with angles of 97, 100, 108 and 140°]", "Sb": "5 Te (1 at 2.79, 2 at 3.11 and 2 at 3.12 Å) [SbTe₅ square pyramid]", "Te1": "3 In (1 at 2.84 and 2 at 2.87 Å)", "Te2": "3 Sb (1 at 2.79 and 2 at 3.12 Å)", "Te3": "1 In at 2.73 Å and 2 Sb at 3.11 Å"}, "shortest_distances_of_other_pairs_Å": {"In–In": 3.78}, "lowest_mixture_of_other_formulas": [{"formula": "In2Te3", "space_group": "Cc", "share_of_atoms": 0.5, "formation_energy_eV_per_atom": -0.42, "structure_is_from": "our own calculations"}, {"formula": "Sb2Te3", "space_group": "R-3m", "share_of_atoms": 0.5, "formation_energy_eV_per_atom": -0.128, "structure_is_from": "the Materials Project"}], "energy_above_that_mixture_meV_per_atom": 36}, "notes_on_the_results": {"notes": ["With a gap as narrow as this crystal's, r²SCAN+rVV10 can put the wrong valley lowest, as it does in Ge.", "Through its 4 Te, In shares edges with 2 In, and corners with 2 In (In–Te–In 100°) and 2 Sb. Through its 5 Te, Sb shares edges with 4 Sb, and corners with 2 In.", "The strongest bonds, judged by their lengths, form layers, and the shortest contact between those is Sb–Te at 3.78 Å.", "No moments survive from a start with parallel spins.", "The band gap is indirect, from a point near k = (0, 0.14, 0) to Γ. At their nearest, the two edges' k-points lie 0.20 Å⁻¹ apart. The least direct gap lies at a point near k = (0, 0.14, 0.25). Here k is in the reciprocal axes of the conventional cell."]}, "run_times": {"relaxation_and_ground_state": ["The learned potential PET-MAD, first guess at the structure, which DFT may not use (20 atoms): 14 s on 4 vCPUs (AMD EPYC).", "r²SCAN+rVV10 single point, 2 runs (20 atoms): 20 s (20 k-points) and 34 s (12 k-points, spin-polarised) on 4 vCPUs (AMD EPYC).", "r²SCAN+rVV10 relaxation, 2 runs (20 atoms): 15 s (60 k-points, 2 steps) and 42 s (32 k-points, 11 steps) on 16 vCPUs (AMD EPYC).", "r²SCAN+rVV10 single point with band energies, 3 runs (20 atoms, 40 k-points): from 11 s (bands at 10 k-points) to 23 s (bands at 65 k-points) on 16 vCPUs (AMD EPYC), summing to 51 s.", "r²SCAN+rVV10+SOC single point with band energies (20 atoms, 20 k-points, bands at 16 k-points): 69 s on 16 vCPUs (Intel Xeon).", "Together these used 52 vCPU-minutes."]}}